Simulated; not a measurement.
{"formula": "Na3Sr3Sb2P", "space_group": "P-62m", "property": "band gap", "method": {"name": "HSE06, without phonons or spin–orbit coupling, but for the values that name the coupling", "program": "dft", "known_error": "In our tests on 150 semiconductors to which it gave 1 to 4 eV, HSE06 missed the measured gap by 0.3 eV on average, and was up to about 1 eV too narrow in ionic ones."}, "notes": ["The change that spin–orbit coupling makes to the gap is from HSE06 made self-consistent with it.", "In our tests on 16 gaps under 4 eV, HSE06 with the coupling was 0.2 eV narrower than measured on average, and it can be 1 eV narrower in an ionic crystal."], "values": {"band_gap_eV": 1.79, "gap_type": "direct", "valence_top_at": "Γ", "conduction_bottom_at": "Γ", "least_direct_gap_eV": 1.79, "band_gap_with_spin_orbit_eV": 1.71, "least_direct_gap_with_spin_orbit_eV": 1.71}, "structure": {"cell": {"a": 8.049, "c": 4.729}, "sites": [["Na", "3f", 0.2313, 0, 0], ["Sr", "3g", 0.6032, 0, 0.5], ["Sb", "2c", "1/3", "2/3", 0], ["P", "1b", 0, 0, 0.5]], "relaxed_in": "r²SCAN+rVV10", "starting_structure": "a calculated one from the Open Quantum Materials Database"}, "ground_state": {"method": "r²SCAN+rVV10", "program": "dft", "energy_above_hull_meV_per_atom": 17, "band_gap_eV": 1.56, "band_gap_with_spin_orbit_eV": 1.49, "magnetic_order": "none"}, "run_times": {"this_property": ["HSE06 single point with band energies (9 atoms, 45 k-points, bands at 5 k-points): 93 s on 16 vCPUs (Intel Xeon).", "HSE06 single point (9 atoms, 16 k-points): 8 s on 16 vCPUs (Intel Xeon).", "HSE06+SOC single point (9 atoms, 16 k-points): 21 s on 16 vCPUs (AMD EPYC).", "Together these used 33 vCPU-minutes."]}}